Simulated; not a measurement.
{"formula": "BaNbF6", "space_group": "C2/m", "property": "electric field gradients and quadrupole couplings", "method": {"name": "r²SCAN", "program": "dft", "known_error": "In our tests on 74 crystals, none a known magnet or with a U, 83 quadrupole couplings lay typically 10% from the measured ones, but small ones can be far off, and in four salts with nearly degenerate d orbitals Fe's Mössbauer splittings were mostly 1.6 to 3 times too large."}, "notes": ["The gradients are for atoms at rest. Vzz is the tensor's principal value of largest size. A coupling is the size of eQVzz/h, for the isotope's tabulated quadrupole moment Q (Stone, IAEA, INDC(NDS)-0833, 2021). A site's number counts its element's sites in the structure's order.", "The gradients are those of the magnetic state, whose order, uneven filling of the orbitals or slight distortion can give a site a gradient or an asymmetry that the structure's symmetry forbids. Where it makes a site's atoms differ, the largest is given. An NQR line leaves out the hyperfine field of that order, which would split it.", "The remaining notes are on the crystal's structure and ground state.", "r²SCAN can choose the wrong magnetic order, or give one to a crystal that really has none."], "caution": "Some of these results are doubtful; see the notes after them.", "structure": {"cell": {"a": 6.718, "b": 7.646, "c": 4.822, "beta": 100.92}, "sites": [["Ba", "2a", 0, 0, 0], ["Nb", "2d", 0, 0.5, 0.5], ["F", "4i", 0.2131, 0, 0.5624], ["F", "8j", 0.1041, 0.317, 0.7775]], "relaxed_in": "r²SCAN", "starting_structure": "a calculated one from the Open Quantum Materials Database"}, "values": {"sites": {"Ba": {"Vzz_1e21_V_per_m2": 8.7, "asymmetry": 0.55, "isotope": "137Ba", "quadrupole_coupling_size_MHz": 49.7, "highest_NQR_line_MHz": 26.0}, "Nb": {"Vzz_1e21_V_per_m2": 12.8, "asymmetry": 0.61, "Vzz_axis": "along b", "isotope": "93Nb", "quadrupole_coupling_size_MHz": 99.1, "highest_NQR_line_MHz": 16.0}, "F1": {"Vzz_1e21_V_per_m2": 5.16, "asymmetry": 0.0}, "F2": {"Vzz_1e21_V_per_m2": -4.75, "asymmetry": 0.82}}}, "ground_state": {"method": "r²SCAN", "program": "dft", "energy_above_hull_meV_per_atom": 39, "magnetic_order": "ferromagnetic", "kind_of_order_is_decided_in_this_method": false}, "notes_on_the_results": {"notes": ["By Löwdin's projections, Nb's d orbitals hold 2.91 electrons, and dxy + dx²−y² − (dxz + dyz)/2 − dz² is +0.59, with z along the axis of Vzz. These counts move charge from anions to cations, so they compare only between sites with like neighbours, and to about 0.03 electron. A positive imbalance makes Vzz more positive, but uneven p orbitals, which aren't counted, often outweigh it.", "Where the asymmetry is near 1, Vzz's sign and axis say little.", "The remaining notes are on the crystal's structure and ground state.", "The magnetic order is undecided, since the lowest states are too close to rank with confidence.", "The gap depends on the order: in r²SCAN and on the same k-points, another state, with opposed spins and no net moment, has a gap that is 0.09 eV wider.", "Without a U, the gap in r²SCAN of a compound with moments on an open d shell can be several times too narrow."]}, "run_times": {"this_property": ["r²SCAN single point with electric field gradients (8 atoms, 360 k-points, spin-polarised): 15 s on 16 vCPUs (AMD EPYC).", "r²SCAN single point (8 atoms, 360 k-points, spin-polarised): 17 s on 16 vCPUs (AMD EPYC).", "Together these used 8.5 vCPU-minutes."]}}